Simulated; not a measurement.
{"formula": "Mg2Pd5Au", "space_group": "Pbam", "property": "Mössbauer parameters", "of": {"nucleus": "197Au"}, "method": {"name": "r²SCAN", "program": "dft", "known_error": "Those of linear gold(I) were 11 to 38% too small, and those of square-planar gold(III) up to 1.9 mm/s off, most of all where the measured one is near zero."}, "notes": ["Spin–orbit coupling is left out, which can move the gradients at and beside Au. In our tests it moved some heavy elements' by next to nothing, and Bi's in Bi₂Se₃ by over half.", "The line was fitted to shifts from −1.47 to +2.45 mm/s, so one outside that range may be further off."], "values": {"sites": {"Au": {"isomer_shift_mm_per_s": null, "quadrupole_splitting_mm_per_s": -1.46, "Vzz_1e21_V_per_m2": -13.7, "asymmetry": 0.18, "Vzz_axis": "at 44° to its shortest bond (to Pd)"}}}, "structure": {"cell": {"a": 5.586, "b": 11.175, "c": 3.978}, "sites": [["Mg", "4g", 0.24, 0.128, 0], ["Pd", "2b", 0, 0, 0.5], ["Pd", "4g", 0.247, 0.3746, 0], ["Pd", "4h", 0.0082, 0.75, 0.5], ["Au", "2d", 0, 0.5, 0.5]], "relaxed_in": "r²SCAN", "starting_structure": "a calculated one from the Alexandria database"}, "ground_state": {"method": "r²SCAN", "program": "dft", "energy_above_hull_meV_per_atom": 11, "magnetic_order": "none"}, "notes_on_the_results": {"notes": ["The parameters are for atoms at rest. Velocities are for the γ ray of 77.3 keV. The splitting has the sign of eQVzz, for the ground level's tabulated quadrupole moment Q of +547 mb (Stone, IAEA, INDC(NDS)-0833, 2021).", "At Au the isomer shift comes out as +2.57 mm/s.", "By Löwdin's projections in the DFT code, Au's d orbitals hold 9.76 electrons, and dxy + dx²−y² − (dxz + dyz)/2 − dz² is +0.02, with z along the axis of Vzz. These counts move charge from anions to cations, so they compare only between sites with like neighbours, and to about 0.03 electron. A positive imbalance makes Vzz more positive, but uneven p orbitals, which aren't counted, often outweigh it.", "The isomer shift is against a source in Pt, from the density at the nucleus by a straight line that is fitted to the measured shifts of 12 sites. It misses those by nearly a fifth of their range, so the shift isn't given as a value."]}, "run_times": {"this_property": ["r²SCAN single point with electric field gradients (16 atoms, 704 k-points): 4.0 min on 4 vCPUs (Intel Xeon).", "r²SCAN single point with electric field gradients on a coarser k-mesh as a check (16 atoms, 378 k-points): 76 s on 4 vCPUs (Intel Xeon).", "r²SCAN single point (16 atoms, 378 k-points): 24 s on 16 vCPUs (AMD EPYC).", "Together these used 27 vCPU-minutes."]}}